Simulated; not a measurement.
{"formula": "CePtCd", "space_group": "P-62m", "property": "a calculation that gave no result", "of": {"calculation": "a slab", "settings": {"faces": 3, "most_electrons": 2100, "hybrid_electrons": 1200, "states": true, "thickness": 12, "hybrid": false}, "face": "(1 0 -1 0)", "cut": "2 of 2"}, "method": {"name": "a slab, for the crystal as relaxed in r²SCAN", "program": "dft"}, "notes": ["The remaining notes are on the crystal's structure and ground state.", "r²SCAN leaves the 4f electron of trivalent Ce at the Fermi level, which can make an insulator a metal. A partly filled 4f shell has several states in r²SCAN, and a calculation can end in one that is up to 0.1 eV per atom above the lowest.", "r²SCAN can give a metal moments that are too large, or that the real one lacks, and can choose the wrong order."], "caution": "Some of these results are doubtful; see the notes after them.", "structure": {"cell": {"a": 7.679, "c": 4.069}, "sites": [["Ce", "3f", 0.4088, 0, 0], ["Pt", "1a", 0, 0, 0], ["Pt", "2d", "1/3", "2/3", 0.5], ["Cd", "3g", 0.7518, 0, 0.5]], "relaxed_in": "r²SCAN", "starting_structure": "a calculated one from the Materials Project"}, "ground_state": {"method": "r²SCAN", "program": "dft", "energy_above_hull_meV_per_atom": 0, "magnetic_order": "ferromagnetic", "kind_of_order_is_decided_in_this_method": false}, "notes_on_the_results": {"notes": ["Those differ slightly, which adds to the error of any difference between the runs, and can by itself fail a check.", "The slab of (1 0 -1 0) gave no values. A run needed more time or memory than it was given.", "The remaining notes are on the crystal's structure and ground state.", "The magnetic order is undecided, since the lowest states are too close to rank with confidence."]}, "run_times": {"this_calculation": ["The learned potential PET-OMat, first guess at the structure, which DFT may not use (18 atoms): 11 s on 4 vCPUs (Intel Xeon).", "The learned potential PET-OMat, screening and relaxations of candidate slabs, 3 runs (at most 96 atoms): from 45 s (1 face) to 3.0 min (9 faces) on 16 vCPUs (AMD EPYC), summing to 4.8 min.", "r²SCAN relaxation in a fixed cell (72 atoms, 12 k-points, spin-polarised, cell with vacuum, 7 steps): 43 min on 32 vCPUs (Intel Xeon).", "r²SCAN relaxation in a fixed cell, 2 runs (spin-polarised, cell with vacuum): 41 min (54 atoms, 15 k-points, 7 steps) and 81 min (36 atoms, 25 k-points, 26 steps) on 16 vCPUs (Intel Xeon).", "r²SCAN single point, unfinished (72 atoms, 20 k-points, spin-polarised, cell with vacuum): 5.0 h on 32 vCPUs (Intel Xeon).", "r²SCAN relaxation in a fixed cell, with its SCF unconverged (18 atoms, 45 k-points, spin-polarised, cell with vacuum): 14 min on 16 vCPUs (Intel Xeon).", "r²SCAN relaxation in a fixed cell (18 atoms, 45 k-points, spin-polarised, cell with vacuum, 5 steps): 53 min on 32 vCPUs (Intel Xeon).", "r²SCAN single point, with its SCF unconverged, 3 runs (18 atoms, spin-polarised): from 40 min (112 k-points, cell with vacuum) to 2.5 h (640 k-points) on 16 vCPUs (Intel Xeon), summing to 5.4 h.", "r²SCAN single point, with its SCF unconverged, 2 runs (36 atoms, 280 k-points, spin-polarised): 2.4 h each on 32 vCPUs (Intel Xeon).", "r²SCAN single point, 3 runs (18 atoms, spin-polarised): from 1.7 h (112 k-points, cell with vacuum) to 3.9 h (640 k-points) on 32 vCPUs (Intel Xeon), summing to 7.5 h.", "r²SCAN single point (36 atoms, 56 k-points, spin-polarised, cell with vacuum): 37 min on 16 vCPUs (Intel Xeon).", "r²SCAN single point (54 atoms, 40 k-points, spin-polarised, cell with vacuum): 37 min on 32 vCPUs (Intel Xeon).", "r²SCAN single point, out of memory (36 atoms, 280 k-points, spin-polarised): 2 s on 32 vCPUs (Intel Xeon).", "Together these used 756 vCPU-hours."]}}